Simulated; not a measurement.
{"formula": "CuInHfTe2Se", "space_group": "Cmcm", "property": "orbital make-up of the electronic states", "method": {"name": "r²SCAN+rVV10, with Löwdin's projections of the states", "program": "our DFT code", "known_error": "In our tests on 61 crystals, our DFT code and VASP agreed within 0.05 eV on a centre and 1 point on a share nine times in ten, but another choice of orbitals often changes a share by 10 to 60% of itself, and typically moves a centre by 0.1 eV, or by 0.3 for an early metal's d and 0.7 for a metal's p."}, "notes": ["Our DFT code projects the states on free atoms' orbitals, made orthogonal by Löwdin's method, and our own script averages over energy, so counts and shares are approximate.", "A shell's centre is the mean energy of the middle 80% of its filled states, over all its element's atoms, and its marks are the means around their 10% and 90% points. Its count includes its share of the bonds, so a formally empty shell has one too.", "Energies are from the valence-band top, and states are counted down to −12 eV, or −17 for In 5s, In 5p, Hf 5d, Te 5s, Te 5p and Se 4p. A shell may have gaps between its marks, so its centre is a mean and needn't be a level. Weight in a distant band can pull a mark far out, and the centre too.", "The shares of the highest filled and the lowest empty state are means over any states that are degenerate with them. Those within 0.3 eV can differ, since a flatter band nearby can outweigh that state.", "The rest of the states lies in shells that aren't named, such as most elements' outer s, or in no orbital, as between the atoms. Most metals' empty p shells aren't projected on, so their neighbours' counts and shares take in part of that weight.", "The remaining notes are on the crystal's structure and ground state.", "The ground state's two gaps alone don't show whether spin–orbit coupling has inverted the bands.", "r²SCAN+rVV10 puts Cu's and Ag's filled d levels too high, so such a compound's gap is typically 0.6 to 1.1 eV too narrow, and can close."], "values": {"filled_shells": {"Cu 3d": {"electrons_per_atom": 9.7, "centre_eV": -2.87, "lower_mark_eV": -4.1, "upper_mark_eV": -1.5}, "In 5s": {"electrons_per_atom": 1.8, "centre_eV": -3.85, "lower_mark_eV": -6.5, "upper_mark_eV": -1.0}, "In 5p": {"electrons_per_atom": 1.1, "centre_eV": null, "lower_mark_eV": null, "upper_mark_eV": -1.6}, "Hf 5d": {"electrons_per_atom": 2.9, "centre_eV": null, "lower_mark_eV": null, "upper_mark_eV": -1.2}, "Te 5s": {"electrons_per_atom": 1.7, "centre_eV": -11.61, "lower_mark_eV": -12.1, "upper_mark_eV": -8.0}, "Te 5p": {"electrons_per_atom": 4.4, "centre_eV": -3.12, "lower_mark_eV": -5.5, "upper_mark_eV": -1.1}, "Se 4p": {"electrons_per_atom": 4.7, "centre_eV": -4.05, "lower_mark_eV": -6.0, "upper_mark_eV": -1.2}}, "shares_within_0.3_eV_of_the_valence_band_top_percent": {"Te 5p": 41, "Se 4p": 21, "Cu 3d": 14, "In 5s": 13, "Hf 5d": 7, "In 5p": 2, "the rest": 3}, "shares_within_0.3_eV_of_the_conduction_band_bottom_percent": {"Hf 5d": 72, "Te 5p": 12, "In 5p": 3, "Cu 3d": 2, "In 5s": 1, "Se 4p": 1, "Te 5s": 1, "the rest": 7}, "shares_of_the_highest_filled_state_percent": {"In 5s": 33, "Te 5p": 30, "Se 4p": 20, "Cu 3d": 12, "Te 5s": 1, "the rest": 4}, "shares_of_the_lowest_empty_state_percent": {"Hf 5d": 85, "In 5p": 5, "Te 5p": 5, "Cu 3d": 1, "the rest": 4}}, "structure": {"cell": {"a": 3.976, "b": 14.861, "c": 10.218}, "sites": [["Cu", "4c", 0, 0.4693, 0.25], ["In", "4c", 0, 0.7329, 0.25], ["Hf", "4a", 0, 0, 0], ["Te", "8f", 0, 0.363, 0.0514], ["Se", "4c", 0, 0.0638, 0.25]], "relaxed_in": "r²SCAN+rVV10", "starting_structure": "a calculated one from the Open Quantum Materials Database"}, "ground_state": {"method": "r²SCAN+rVV10", "program": "our DFT code", "energy_above_hull_meV_per_atom": 87, "magnetic_order": "none"}, "notes_on_the_results": {"notes": ["Part of In 5p lies far down, among the s bands, which pull its lower mark down to −12.5 eV, and can pull its centre too, which comes out at −5.45 eV, so neither is given as a value.", "Part of Hf 5d lies far down, among the s bands, which pull its lower mark down to −9.2 eV, and can pull its centre too, which comes out at −3.45 eV, so neither is given as a value.", "These states are calculated without spin–orbit coupling, which would split Hf 5d, In 5p, Se 4p and Te 5p, and could mix or swap the make-up of the band edges."]}, "run_times": {"this_property": ["Our DFT code, r²SCAN+rVV10 single point with density of states (12 atoms, 192 k-points, 1,350-point k-mesh for the density of states): 62 s on 16 vCPUs (AMD EPYC)."]}}